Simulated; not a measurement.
{"formula": "SrSnOTe", "space_group": "Pnma", "property": "refractive index and optical absorption", "method": {"name": "r²SCAN+rVV10 by independent particles, moved to HSE06's gap, without excitons, local fields, phonons or spin–orbit coupling", "program": "dft", "known_error": "In our tests on 54 crystals with direct gaps over 1.2 eV, it missed the refractive index measured below the gap by 3% on average, while Abbe numbers were about a quarter too high, and absorption near the edge was often only half the measured."}, "notes": ["If p, d or f levels of Te form a band edge, spin–orbit coupling mixes them, which can brighten a weak or forbidden transition, though not one that parity forbids, and can shrink the spread between polarisations.", "The onsets share the error of HSE06's gap. In our tests on 150 semiconductors to which it gave 1 to 4 eV, HSE06 missed the measured gap by 0.3 eV on average, and was up to about 1 eV too narrow in ionic ones.", "The remaining notes are on the crystal's structure and ground state.", "The gap in r²SCAN+rVV10 is typically 20 to 30% too narrow, by our tests."], "caution": "Some of these results are doubtful; see the notes after them.", "values": {"refractive_index_at_long_wavelengths": 3.02, "electronic_permittivity": 9.1, "refractive_index_at_589_nm": 3.91, "refractive_index_at_589_nm_by_polarisation": {"along a": 3.98, "along b": 4.72, "along c": 2.8}, "birefringence_at_long_wavelengths": 0.773, "birefringence_at_589_nm": 1.928, "abbe_number": null, "onset_of_direct_absorption_at_1_per_μm_eV": 1.9, "onset_above_band_gap_eV": 0.35, "onset_of_direct_absorption_at_10_per_μm_eV": 2.27, "direct_absorption_at_589_nm_per_μm": 4.3, "efficiency_of_an_ideal_solar_cell_0.5_μm_thick_by_direct_absorption_percent": 20.7}, "structure": {"cell": {"a": 8.511, "b": 4.299, "c": 11.291}, "sites": [["Sr", "4c", 0.1631, 0.25, 0.0574], ["Sn", "4c", 0.0646, 0.25, 0.7301], ["O", "4c", 0.4727, 0.25, 0.6046], ["Te", "4c", 0.1603, 0.25, 0.3573]], "relaxed_in": "r²SCAN+rVV10", "starting_structure": "a calculated one from the Open Quantum Materials Database"}, "ground_state": {"method": "r²SCAN+rVV10", "program": "dft", "energy_above_hull_meV_per_atom": 57, "magnetic_order": "none"}, "notes_on_the_results": {"notes": ["Every transition is moved up by 0.19 eV, which makes the least direct gap 1.63 eV, as in HSE06. The band gap in HSE06 is 1.55 eV, and without phonons nothing is absorbed between the two.", "The transition across r²SCAN+rVV10's least direct gap, at Γ, is forbidden or nearly so: its Kane energy 2|p|²/m is under 0.01 eV. The first transition at that point whose mean Kane energy is 1 eV or more lies 0.27 eV higher.", "Some polarisation reaches 1 per μm at 1.88 eV, and at 2.34 eV all of them do, a spread of 0.46 eV. By axis, it is first reached at 1.88 eV along a, 1.97 eV along b and 2.34 eV along c.", "Up to 9 eV, the mean ε₂, smoothed by 0.1 eV, has peaks of 16 at 2.7 eV and 11 at 3.8 eV.", "Light of 589 nm lies above the direct gap, so the index there is the real part of a complex one, which we haven't tested and which can change fast with the wavelength. The mean index rises by 0.9834 from 656 to 486 nm, for an Abbe number of 3.0, which doesn't count, since the crystal absorbs at or near those wavelengths.", "Sunlight (AM1.5G) offers 27.3 mA/cm² above the band gap of 1.55 eV, of which a film 500 nm thick on a mirror, with no reflection at its front, absorbs 18.2 by direct transitions. With only the radiative loss of a perfect absorber with that gap, a film's efficiency would be 20.7%.", "Spin–orbit coupling, which is left out, narrows the least direct gap by 0.07 eV, and may move the onsets by as much.", "The remaining notes are on the crystal's structure and ground state.", "The crystal's relaxation moved far from the starting structure."]}, "run_times": {"this_property": ["HSE06 single point with band energies (16 atoms, 48 k-points, bands at 1 k-point): 34 s on 32 vCPUs (AMD EPYC).", "r²SCAN+rVV10 single point with independent-particle optics, 2 runs (16 atoms, 40 k-points): 42 s (1 k-point for the optics, 45 empty bands) and 11 min (95 empty bands, k·p interpolation between the k-points) on 4 vCPUs (AMD EPYC).", "Together these used 67 vCPU-minutes."]}}